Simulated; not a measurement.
{"formula": "La4Ir2F", "space_group": "Fd-3m", "property": "electric field gradients and quadrupole couplings", "method": {"name": "r²SCAN", "program": "dft", "known_error": "These runs use the DFT code's usual PAW data, as the ground state did."}, "notes": ["The gradients are for atoms at rest. Vzz is the tensor's principal value of largest size. A coupling is the size of eQVzz/h, for the isotope's tabulated quadrupole moment Q (Stone, IAEA, INDC(NDS)-0833, 2021).", "Spin–orbit coupling is left out, which can move the gradients at and beside Ir. In our tests it moved some heavy elements' by next to nothing, and Bi's in Bi₂Se₃ by over half.", "The gradients are those of the magnetic state, whose order, uneven filling of the orbitals or slight distortion can give a site a gradient or an asymmetry that the structure's symmetry forbids. Where it makes a site's atoms differ, the largest is given. An NQR line leaves out the hyperfine field of that order, which would split it."], "caution": "Some of these results are doubtful; see the notes after them.", "values": {"sites": {"La": {"Vzz_1e21_V_per_m2": -8.95, "asymmetry": 0.0, "isotope": "139La", "quadrupole_coupling_size_MHz": 44.6, "highest_NQR_line_MHz": 9.55}, "Ir": {"Vzz_1e21_V_per_m2": 0.93, "asymmetry": 0.0, "Vzz_axis": "along ⟨111⟩", "isotope": "191Ir", "quadrupole_coupling_size_MHz": 18.3, "highest_NQR_line_MHz": 9.16}, "F": {"Vzz_1e21_V_per_m2": 0.0}}}, "structure": {"origin_choice": 2, "cell": {"a": 11.743}, "sites": [["La", "32e", 0.2452, 0.2452, 0.2452], ["Ir", "16c", 0, 0, 0], ["F", "8b", 0.375, 0.375, 0.375]], "relaxed_in": "r²SCAN", "starting_structure": "a calculated one from the Alexandria database"}, "ground_state": {"method": "r²SCAN", "program": "dft", "energy_above_hull_meV_per_atom": 24, "magnetic_order": "ferromagnetic", "kind_of_order_is_decided_in_this_method": false}, "notes_on_the_results": {"notes": ["Among the atoms of Ir, Vzz lies along 4 different directions.", "By Löwdin's projections in the DFT code, Ir's d orbitals hold 8.13 electrons, and dxy + dx²−y² − (dxz + dyz)/2 − dz² is 0.00, with z along the axis of Vzz. These counts move charge from anions to cations, so they compare only between sites with like neighbours, and to about 0.03 electron. A positive imbalance makes Vzz more positive, but uneven p orbitals, which aren't counted, often outweigh it.", "The gradient at Ir is less sure than the known error says.", "At La, a coarser mesh of k-points may change the gradient by up to a quarter, or by 0.04 × 10²¹ V/m² where it is small.", "The remaining notes are on the crystal's structure and ground state.", "The magnetic order is undecided, since a rougher run with opposed spins, which are slight within the atomic spheres, ended near or below parallel spins and wasn't followed up. DFT often gives a metal weak moments that the real one lacks, so this one's may not be real."]}, "run_times": {"this_property": ["r²SCAN single point with electric field gradients (14 atoms, 8×8×8 k-mesh, spin-polarised): 4.1 min on 4 vCPUs (Intel Xeon).", "r²SCAN single point with electric field gradients on a coarser k-mesh as a check (14 atoms, 6×6×6 k-mesh, spin-polarised): 3.4 min on 4 vCPUs (Intel Xeon).", "r²SCAN single point (14 atoms, 6×6×6 k-mesh, spin-polarised): 1.9 min on 4 vCPUs (AMD EPYC).", "Together these used 37 vCPU-minutes."]}}